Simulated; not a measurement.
{"formula": "CsKNa2Li12Si4O16", "space_group": "I4/m", "property": "band gap", "method": {"name": "HSE06, without phonons or spin–orbit coupling, but for the values that name the coupling", "program": "dft"}, "notes": ["HSE06's band edges were sought on its k-mesh, at points where the ground state's bands lie at or near their edges, and where its own levels pointed to a narrower gap. So a place that symmetry doesn't fix is usually taken from those bands, and is only rough.", "Coordinates of k are in the reciprocal axes of the conventional cell."], "values": {"band_gap_eV": 6.73, "gap_type": "indirect", "valence_top_at": "near k = (0, 0, 0.33)", "conduction_bottom_at": "Γ", "least_direct_gap_eV": 6.79, "least_direct_gap_at": "Γ", "band_gap_with_spin_orbit_eV": 6.73}, "structure": {"cell": {"a": 10.995, "c": 6.363}, "sites": [["Cs", "2a", 0, 0, 0], ["K", "2b", 0, 0, 0.5], ["Na", "4d", 0, 0.5, 0.25], ["Li", "8h", 0.0747, 0.289, 0], ["Li", "16i", 0.1135, 0.7572, 0.2585], ["Si", "8h", 0.2142, 0.5789, 0], ["O", "8h", 0.0979, 0.6716, 0], ["O", "8h", 0.1626, 0.4383, 0], ["O", "16i", 0.0956, 0.2058, 0.2846]], "relaxed_in": "r²SCAN", "starting_structure": "a calculated one from the Materials Project"}, "ground_state": {"method": "r²SCAN", "program": "dft", "energy_above_hull_meV_per_atom": 0, "band_gap_eV": 5.73, "magnetic_order": "none"}, "notes_on_the_results": {"notes": ["Spin–orbit coupling doesn't change the gap in r²SCAN on this structure, and so is taken not to change HSE06's."], "on_the_method": {"known_error": "In our tests on 19 crystals other than halides to which it gave over 6 eV, HSE06 missed the measured gap, mostly an edge of absorption, by 0.65 eV on average, and was usually too narrow."}}, "run_times": {"this_property": ["HSE06 single point with band energies (36 atoms, 3×3×3 k-mesh, bands at 5 k-points): 42 s on 16 vCPUs (AMD EPYC).", "r²SCAN+SOC single point with band energies (36 atoms, 32 k-points, with a search for the band edges over many further k-points): 22 s on 16 vCPUs (AMD EPYC).", "Together these used 17 vCPU-minutes.", "Of these, the runs added for a study of the band edges with spin–orbit coupling (methods run: r²SCAN+SOC) used 5.9 vCPU-minutes.", "A calculation may also rest on runs that weren't added for it."]}}